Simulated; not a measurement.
{"formula": "Zr2Ir3Sn2", "space_group": "R3m", "property": "Mössbauer parameters", "of": {"nucleus": "119Sn"}, "method": {"name": "r²SCAN", "program": "dft", "known_error": "In our tests its isomer shifts missed 27 measured ones by 0.12 mm/s on average, and its splittings were typically a quarter off, and too large for tin(II)."}, "notes": ["The parameters are for atoms at rest. Velocities are for the γ ray of 23.87 keV. The splitting has the sign of eQVzz, for the excited level's tabulated quadrupole moment Q of −132 mb (Stone, IAEA, INDC(NDS)-0833, 2021). A site's number counts its element's sites in the structure's order.", "The hyperfine field rests on the calculated magnetic order, leaves out its orbital and dipolar parts, and isn't given as a value. At Sb in Pd₂MnSb it was 15% too large (Phys. Rev. C 13, OSTI 7362589).", "The isomer shift is against CaSnO₃ or SnO₂, from the density at the nucleus by a straight line that is fitted to the measured shifts of 27 sites. How well it ranks similar crystals hasn't been tested.", "Spin–orbit coupling is left out, which can move the gradients at and beside Ir and Sn. In our tests it moved some heavy elements' by next to nothing, and Bi's in Bi₂Se₃ by over half.", "The gradients are those of the magnetic state, whose order, uneven filling of the orbitals or slight distortion can give a site a gradient or an asymmetry that the structure's symmetry forbids.", "The remaining notes are on the crystal's structure and ground state.", "The magnetic orders were compared without spin–orbit coupling, which is strong on Ir, and can change which is lowest.", "r²SCAN can give a metal moments that are too large, or that the real one lacks, and can choose the wrong order."], "structure": {"cell": {"a": 4.547, "c": 22.301}, "sites": [["Zr", "3a", 0, 0, 0], ["Zr", "3a", 0, 0, 0.4928], ["Ir", "3a", 0, 0, 0.1221], ["Ir", "3a", 0, 0, 0.6204], ["Ir", "3a", 0, 0, 0.8729], ["Sn", "3a", 0, 0, 0.2505], ["Sn", "3a", 0, 0, 0.7438]], "relaxed_in": "r²SCAN", "starting_structure": "a guess, made by putting other elements into a structure that a learned potential had relaxed, and scaling its cell"}, "values": {"sites": {"Sn1": {"isomer_shift_mm_per_s": 1.23, "quadrupole_splitting_mm_per_s": -0.48, "Vzz_1e21_V_per_m2": 5.73, "asymmetry": 0, "Vzz_axis": "along c (towards a neighbouring Ir)", "contact_hyperfine_field_T": null}, "Sn2": {"isomer_shift_mm_per_s": 1.47, "quadrupole_splitting_mm_per_s": 0.15, "Vzz_1e21_V_per_m2": -1.85, "asymmetry": 0, "Vzz_axis": "along c (towards a neighbouring Ir)", "contact_hyperfine_field_T": null}}, "mean_isomer_shift_mm_per_s": 1.35}, "ground_state": {"method": "r²SCAN", "program": "dft", "energy_above_hull_meV_per_atom": 33, "magnetic_order": "ferromagnetic"}, "notes_on_the_results": {"notes": ["At Sn1 the calculation gives a contact hyperfine field of +16.5 T, counted as positive along the crystal's net spin moment.", "At Sn2 the calculation gives a contact hyperfine field of +29.9 T, counted as positive along the crystal's net spin moment.", "By Löwdin's projections, Sn1's valence shell holds 1.33 s and 2.98 p electrons, of which the p orbital along the axis of Vzz holds 0.96 electrons, and the two across it 1.01 each on average; Sn2's valence shell holds 1.38 s and 2.98 p electrons, of which the p orbital along the axis of Vzz holds 1.00 electrons, and the two across it 0.99 each on average. These counts move charge from anions to cations, so they compare only between sites with like neighbours, and to about 0.03 electron. In our tests an imbalance of under 0.2 electron followed the gradient poorly. In a few test crystals an s electron was worth about +3.6 mm/s of shift, and a p electron −0.4."]}, "run_times": {"this_property": ["r²SCAN single point with electric field gradients, 2 runs (7 atoms, spin-polarised): 38 s (1,372 k-points) and 65 s (2,916 k-points) on 16 vCPUs (AMD EPYC).", "r²SCAN single point (7 atoms, 864 k-points, spin-polarised): 34 s on 16 vCPUs (AMD EPYC).", "Together these used 37 vCPU-minutes."]}}